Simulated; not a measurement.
{"formula": "Mg3AgGa12", "space_group": "P4/mmm", "property": "electric field gradients and quadrupole couplings", "method": {"name": "r²SCAN", "program": "dft", "known_error": "In our tests on 74 crystals, 83 quadrupole couplings of various elements lay typically 10% from the measured ones, and within 25% four times in five, though small ones can be far off."}, "caution": "Some of these results are doubtful; see the notes after them.", "structure": {"cell": {"a": 4.138, "c": 16.617}, "sites": [["Mg", "1a", 0, 0, 0], ["Mg", "2g", 0, 0, 0.2512], ["Ag", "1b", 0, 0, 0.5], ["Ga", "1c", 0.5, 0.5, 0], ["Ga", "1d", 0.5, 0.5, 0.5], ["Ga", "2h", 0.5, 0.5, 0.2506], ["Ga", "4i", 0, 0.5, 0.1256], ["Ga", "4i", 0, 0.5, 0.3778]], "relaxed_in": "r²SCAN", "starting_structure": "a calculated one from the Alexandria database"}, "values": {"sites": null}, "ground_state": {"method": "r²SCAN", "program": "dft", "energy_above_hull_meV_per_atom": 93, "magnetic_order": "none"}, "notes_on_the_results": {"notes": ["The gradients are for atoms at rest. Vzz is the tensor's principal value of largest size, in 10²¹ V/m², and η its asymmetry. C_Q is the size of eQVzz/h, for ⁶⁹Ga, which has spin 3/2 and Q = +171 mb (Stone, IAEA, INDC(NDS)-0833, 2021). A site's number counts its element's sites in the structure's order. None is given as a value, since a gradient at Ga didn't settle.", "At Ga1, Vzz = +3.03 along c and η = 0, so ⁶⁹Ga has C_Q = 12.5 MHz and its NQR line at 6.26 MHz.", "At Ga2, Vzz = −0.90 along c and η = 0, so ⁶⁹Ga has C_Q = 3.72 MHz and its NQR line at 1.86 MHz. A coarser mesh of k-points changes it by 9%.", "At Ga3, Vzz = +2.94 along c and η = 0, so ⁶⁹Ga has C_Q = 12.1 MHz and its NQR line at 6.07 MHz.", "At Ga4, Vzz = +2.46 at right angles to c and η = 0.12, so ⁶⁹Ga has C_Q = 10.2 MHz and its NQR line at 5.10 MHz. A coarser mesh of k-points changes it by 16%.", "The gradient at Ga5 didn't settle, since its Vzz of about +1.20 changes by 0.31 on a coarser mesh of k-points.", "By Löwdin's projections, Ga1's p orbital along the axis of Vzz holds 0.61 electrons, and the two across it 0.79 each on average; Ga3's p orbital along the axis of Vzz holds 0.60 electrons, and the two across it 0.79 each on average; Ga4's p orbital along the axis of Vzz holds 0.62 electrons, and the two across it 0.79 each on average. These counts move charge from anions to cations, so they compare only between sites with like neighbours, and to about 0.03 electron. In our tests an imbalance of under 0.2 electron followed the gradient poorly.", "Vzz at other sites: Mg1 −0.01, Mg2 +0.03, Ag +0.19. Vzz at Ag is unsure, since it changes much with the k-points.", "At another element's site that isn't called unsure, a coarser mesh of k-points may change the gradient by up to a quarter, or by 0.04 × 10²¹ V/m² where it is small."]}, "run_times": {"this_property": ["r²SCAN single point with electric field gradients (16 atoms, 676 k-points): 18 s on 16 vCPUs (AMD EPYC).", "r²SCAN single point with electric field gradients (16 atoms, 288 k-points): 27 s on 4 vCPUs (AMD EPYC).", "r²SCAN single point (16 atoms, 768 k-points): 24 s on 16 vCPUs (AMD EPYC).", "Together these used 13 vCPU-minutes."]}}